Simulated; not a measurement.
{"formula": "RbCrP2Se4S3", "space_group": "C2", "property": "effective masses", "method": {"name": "r²SCAN+rVV10 without spin–orbit coupling or phonons, as the bare bands' conductivity masses, averaged over each edge's carriers at 300 K", "program": "The DFT code and BoltzTraP2 26.3.1"}, "notes": ["A carrier's mass is the harmonic mean over directions.", "The distance to the next band is the least at one k-point, among the states within 0.1 eV of the edge.", "The moments are held in their order, which a real crystal may have lost at 300 K. Another order, even of nearly the same energy, can halve or double a heavy mass.", "The remaining notes are on the crystal's structure and ground state.", "Without a U, the gap in r²SCAN+rVV10 of a compound with moments on an open d shell can be several times too narrow.", "r²SCAN+rVV10 can choose the wrong magnetic order, or give one to a crystal that really has none."], "caution": "Some of these results are doubtful; see the notes after them.", "structure": {"cell": {"a": 8.738, "b": 9.989, "c": 6.547, "beta": 98.8}, "sites": [["Rb", "2a", 0, 0, 0], ["Cr", "2b", 0, 0.5407, 0.5], ["P", "4c", 0.2009, 0.1899, 0.5758], ["Se", "4c", 0.1454, 0.3668, 0.7441], ["Se", "4c", 0.184, 0.7141, 0.6947], ["S", "2b", 0, 0.0648, 0.5], ["S", "4c", 0.1611, 0.5641, 0.2352]], "relaxed_in": "r²SCAN+rVV10", "starting_structure": "a calculated one from the Open Quantum Materials Database"}, "values": {"electron_mass_mₑ": 5.0, "electron_masses_by_direction_mₑ": {"along b": 2.0, "at 15° from [101]": 14, "at 2° from [10−1]": 25}, "electron_density_of_states_mass_mₑ": 6.1, "effective_density_of_conduction_states_at_300_K_per_cm3": 3.8e+20, "distance_to_the_next_conduction_band_of_its_spin_eV": 0.03, "hole_mass_mₑ": 5.9, "hole_masses_by_direction_mₑ": {"at 17° from c": 3.6, "at 17° from the normal to the bc plane": 6.8, "along b": 12}, "hole_density_of_states_mass_mₑ": 6.1, "effective_density_of_valence_states_at_300_K_per_cm3": 3.8e+20, "distance_to_the_next_valence_band_of_its_spin_eV": 0.0}, "ground_state": {"method": "r²SCAN+rVV10", "program": "dft", "energy_above_hull_meV_per_atom": 1, "magnetic_order": "antiferromagnetic"}, "notes_on_the_results": {"notes": ["The magnetic cell is twice as large as the crystal's primitive cell. That folds the bands, so the next band can be the same one, brought from another wavevector."], "on_the_method": {"known_error": "We have no test on magnets or on bands as narrow as its electrons' and holes', whose masses depend strongly on the functional, and whose real carriers often hop as small polarons."}}, "run_times": {"this_property": ["r²SCAN+rVV10 single point with band energies, 6 runs (22 atoms, 72 k-points, spin-polarised): from 17 s (bands at 1 k-point) to 6.0 min (bands at 320 k-points) on 16 vCPUs, summing to 13 min.", "BoltzTraP2, band interpolation and Boltzmann transport (22 atoms, 20 bands, 435 irreducible k-points): 12 s on 4 vCPUs (Intel Xeon).", "Together these used 3.5 vCPU-hours."]}}